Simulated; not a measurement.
{"material": "Fd-3m ZnGa₂O₄(110) on Fm-3m Ni(110)", "what": "A dielectric film's permittivity, and the inverse capacitance of its ideal interface, calculated in r²SCAN+rVV10", "check_against_measurements": "The interface capacitance from this method failed its check against measurements, so it is only an ideal, abrupt interface's and shouldn't be taken for a real device's. On six measured capacitors it did worse than guessing, being about 60 m²/F too low for two of amorphous Al₂O₃, for which sapphire stood in, and from 7 too low to 9 too high for the others. The permittivities were far better than guessing, but also missed the bars that were set beforehand: the static one through a few crystals with soft modes, and the electronic one narrowly.", "cell": {"method": "Both lattices are from r²SCAN+rVV10 in VASP, and the electrode is strained to fit the film. This is the pair's smallest fit, whose faces needn't be those that would grow. The learned potential PET-MAD, with D3's dispersion, relaxed 32 placings and chose the endings and how the two lie. The potential has no spin, so it held the electrode rigid, with stand-ins for any Fe or Co. r²SCAN+rVV10 in our DFT code then relaxed the stack to 0.01 eV/Å, within any symmetry that it nearly had, and with the electrode's last 3 Å held where that potential left it. In DFT the electrode started as a ferromagnet. It wasn't searched for unstable modes, and nothing tests whether the two would react.", "film": {"bulk_lattice_lengths_A": [8.322, 8.322, 8.322], "atoms": 112, "thickness_between_outer_atoms_A": 23.6, "plane_at_the_interface_before_relaxing": "2 O and 1 Ga"}, "electrode": {"bulk_lattice_lengths_A": [3.469, 3.469, 3.469], "atoms": 48, "thickness_between_outer_atoms_A": 9.0, "plane_at_the_interface_before_relaxing": "6 Ni", "strain_in_the_plane": "−2.1% and −2.1%"}, "shortest_distance_across": "1.87 Å, from the electrode's Ni to the film's O"}, "definitions": "The permittivity is along the film's normal. For a film of thickness t, 1/C per area is t/(ε ε₀) plus this one interface's inverse capacitance, and a capacitor's other interface adds its own. t counts from where the film would begin if all its atoms had the density of its middle, and each Å by which that plane is moved into the film adds 11.29/ε m²/F. A negative value only means that the film acts thinner than t. The added oxide thickness is the same quantity in Å of SiO₂. The electrode's imperfect screening is included. A small part of that, the Fermi level's rise within its bands, was worked out from its levels outside the program. Here t counts from 0.92 Å above the electrode's highest atom. Our DFT code's own output counts t from the input's dielectric_boundary, midway between the two sides, and lacks that small part, so it prints another value.", "with_relaxed_ions": {"method": "r²SCAN+rVV10, on 5×3 k-points with 0.15 eV of Gaussian smearing. A charged sheet over the film draws in 3×10¹² holes per cm², and the values come from a straight line through the potential's change in the film. The ions relax in its field, at 0 K, with the film free along its normal and in shear but clamped in its plane. Constant forces cancel those that the first relaxation left. Electrons were tried first, with frozen ions, and gave no value.", "program": "Our DFT code (PAW, 500 eV)", "known_error": "The permittivity was a median of 4% from measurements at room temperature, on 39 crystals, but four of the five measured above 30 came out 18 to 110% too high. The inverse capacitance failed its check, and in trials on about 40 stacks a thicker film, a tighter relaxation or an electrode's finer k-mesh moved it by up to 0.8 m²/F, but for one that then fell into another structure.", "warnings": ["Some of these results are doubtful; see the notes after them."], "moment_of_the_cell_bohr_magnetons": 36.2, "errors_from_the_lines_bend_and_any_leak_alone": {"permittivity": 0.1, "inverse_capacitance_m2_per_F": 0.1}, "static_permittivity": 10.5, "inverse_interface_capacitance_m2_per_F": -1.0, "added_oxide_thickness_A": -0.4, "notes_on_the_results": {"warnings": ["The gate stack's results may be inaccurate because the permittivity varies by 1.1% near the middle of the film. Use a thicker film of one material."]}}, "with_frozen_ions": {"method": "r²SCAN+rVV10, on 5×3 k-points with 0.15 eV of Gaussian smearing. A charged sheet over the film draws in 3×10¹² holes per cm², and the values come from a straight line through the potential's change in the film. The ions are frozen. Electrons were tried first, with frozen ions, and gave no value.", "program": "Our DFT code (PAW, 500 eV)", "known_error": "The permittivity was 5% too high on average, against 36 measured crystals. This inverse capacitance wasn't compared with measurements. A k-mesh twice as fine moved it by up to 0.3 m²/F on ten electrodes. VASP repeated it within 0.5 on five of the six stacks that had a value in both codes.", "moment_of_the_cell_bohr_magnetons": 36.2, "errors_from_the_lines_bend_and_any_leak_alone": {"permittivity": 0.03, "inverse_capacitance_m2_per_F": 0.3}, "electronic_permittivity": 3.9, "inverse_interface_capacitance_m2_per_F": -1.8, "added_oxide_thickness_A": -0.6}, "bulk_crystal": {"method": "The dielectric response of the film's bulk crystal in r²SCAN+rVV10, along the film's normal, at 0 K and in a fixed cell", "program": "our DFT code", "known_error": "Against measurements, the electronic value was 5% too high on average (41 crystals). The static one was a median of 5% off (43), but up to 60% too high where a mode is soft, and over three times too high in rutile.", "pressure_at_this_lattice_GPa": -1.0, "static_permittivity": 10.5, "electronic_permittivity": 3.87}, "structure": {"about": "As relaxed above. The first 112 atoms are the film's.", "cell_in_the_plane_A": [[5.885, 0.0], [0.0, 8.322]], "symbols": "O Ga O Zn Zn Ga Ga O O O O O O Ga Ga O O Zn Zn Ga Ga O O O O O O Ga Ga O O Zn Zn Ga Ga O O O O O O Ga Ga O O Zn Zn Ga Ga O O O O O O Ga Ga O O Zn Zn Ga Ga O O O O O O Ga Ga O O Zn Zn Ga Ga O O O O O O Ga Ga O O Zn Zn Ga Ga O O O O O O Ga Ga O O Zn Zn Ga Ga O O O O O Ga O Ni Ni Ni Ni Ni Ni Ni Ni Ni Ni Ni Ni Ni Ni Ni Ni Ni Ni Ni Ni Ni Ni Ni Ni Ni Ni Ni Ni Ni Ni Ni Ni Ni Ni Ni Ni Ni Ni Ni Ni Ni Ni Ni Ni Ni Ni Ni Ni", "positions_A": "0.14 0.69 39.59; 0.14 7.33 39.17; 0.14 5.44 39.22; 0.14 1.99 38.19; 3.08 8.08 37.58; 4.69 5.06 37.82; 1.47 5.06 37.82; 1.52 7.08 37.84; 1.65 3.23 37.89; 4.64 7.08 37.84; 4.51 3.23 37.89; 0.14 5.31 36.44; 3.08 5.11 36.71; 3.08 3.04 36.65; 6.02 7.26 36.35; 6.02 0.89 36.33; 3.08 1.12 36.32; 3.08 6.19 35.00; 6.02 4.07 34.92; 1.59 1.06 34.98; 4.57 1.06 34.98; 4.40 3.01 35.01; 4.66 7.37 34.95; 1.76 3.01 35.01; 1.50 7.37 34.95; 3.08 1.12 33.66; 0.14 0.94 33.64; 0.14 7.28 33.48; 3.08 3.11 33.55; 3.08 5.09 33.39; 0.14 5.29 33.37; 0.14 2.08 32.03; 3.08 -0.01 32.06; 4.55 5.18 32.04; 1.61 5.18 32.04; 1.47 7.17 32.03; 1.75 3.21 32.06; 4.68 7.17 32.03; 4.41 3.21 32.06; 0.14 5.28 30.71; 3.08 5.09 30.72; 3.08 3.10 30.59; 0.14 7.26 30.56; 0.14 0.93 30.44; 3.08 1.12 30.45; 3.08 6.23 29.11; 0.14 4.14 29.11; 1.61 1.03 29.11; 4.55 1.03 29.11; 4.41 3.01 29.12; 4.68 7.36 29.10; 1.74 3.01 29.12; 1.47 7.36 29.10; 3.08 1.12 27.78; 0.14 0.93 27.78; 0.14 7.27 27.63; 3.08 3.11 27.65; 3.08 5.09 27.51; 0.14 5.28 27.51; 0.14 2.07 26.18; 3.08 -0.02 26.18; 4.55 5.19 26.18; 1.61 5.19 26.18; 1.47 7.17 26.17; 1.74 3.20 26.18; 4.69 7.17 26.17; 4.42 3.20 26.19; 0.14 5.28 24.84; 3.08 5.09 24.85; 3.08 3.10 24.72; 0.14 7.26 24.69; 0.14 0.93 24.57; 3.08 1.12 24.58; 3.08 6.23 23.25; 0.14 4.15 23.23; 1.61 1.02 23.25; 4.55 1.03 23.25; 4.42 3.01 23.26; 4.69 7.36 23.21; 1.74 3.01 23.26; 1.47 7.37 23.23; 3.08 1.13 21.93; 0.14 0.93 21.90; 0.15 7.28 21.74; 3.08 3.12 21.81; 3.09 5.10 21.65; 0.14 5.28 21.62; 6.02 2.08 20.31; 3.09 8.24 20.40; 4.58 5.18 20.30; 1.61 5.19 20.29; 1.47 7.15 20.31; 1.75 3.21 20.34; 4.71 7.16 20.23; 4.43 3.21 20.35; 0.15 5.23 18.88; 3.11 5.09 19.01; 3.11 3.12 18.91; 6.03 7.18 18.69; 5.98 0.97 18.66; 3.12 1.14 18.86; 3.14 6.44 17.56; 0.19 4.15 17.15; 1.67 1.01 17.58; 4.46 0.97 17.47; 4.44 2.96 17.42; 4.77 7.44 17.20; 1.78 2.95 17.44; 1.56 7.47 17.51; 2.99 0.92 16.18; 3.11 3.38 16.04; 2.74 5.19 16.16; 3.50 8.06 6.00; 3.50 5.98 7.25; 3.50 8.06 8.51; 1.54 0.44 9.76; 3.50 8.06 10.97; 1.57 0.44 12.26; 3.56 8.01 13.43; 1.65 0.38 14.77; 3.50 3.90 6.00; 3.50 1.82 7.25; 3.50 3.90 8.51; 1.54 4.59 9.77; 3.49 3.89 11.00; 1.51 4.60 12.29; 3.47 3.90 13.50; 1.30 4.81 14.90; 5.46 1.12 6.00; 5.46 7.37 7.25; 5.46 1.12 8.51; 3.50 1.82 9.75; 5.48 1.12 11.01; 3.53 1.81 12.23; 5.56 1.05 13.57; 3.58 1.73 14.55; 5.46 5.28 6.00; 5.46 3.20 7.25; 5.46 5.28 8.51; 3.50 5.97 9.74; 5.46 5.28 11.01; 3.48 5.97 12.20; 5.40 5.31 13.51; 3.42 6.00 14.62; 1.54 2.51 6.00; 1.54 0.43 7.25; 1.54 2.51 8.51; 5.46 3.20 9.77; 1.54 2.52 11.02; 5.46 3.19 12.28; 1.54 2.54 13.58; 5.46 3.23 14.71; 1.54 6.67 6.00; 1.54 4.59 7.25; 1.54 6.67 8.51; 5.47 7.36 9.76; 1.53 6.68 10.99; 5.46 7.37 12.26; 1.49 6.72 13.46; 5.45 7.30 14.99"}, "run_times": ["structure search with the learned potential PET-MAD and D3 (160 atoms): 304 s on 16 vCPUs (Intel Xeon).", "r²SCAN+rVV10 relaxation of the stack in our DFT code (160 atoms): 2,003 s on 32 vCPUs (AMD EPYC).", "r²SCAN+rVV10 gating of the stack with frozen ions in our DFT code, 2 runs (160 atoms): 1,834 to 2,815 s each on 60 vCPUs (AMD EPYC, Intel Xeon).", "r²SCAN+rVV10 gating of the stack with relaxed ions in our DFT code (160 atoms): 4,675 s on 60 vCPUs (Intel Xeon).", "r²SCAN+rVV10 dielectric response of the bulk crystal in our DFT code (14 atoms): 44 s on 16 vCPUs (AMD EPYC)."]}